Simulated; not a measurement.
{"property": "core-level binding energies and their shifts (XPS)", "surface": "TiN(111), with a full layer of O in the places of the next N, and H on one O in three", "species": "N2O (nitrous oxide), after a reaction on the surface. It is split into N2 (with no bond to the surface) and O (bonded to the surface's Ti). Within the adsorbate 1 N–O bond opened. Within the slab 3 Ti–N and 1 O–H bonds opened and 1 O–H bond formed.", "structure_from": "r²SCAN+rVV10 in our DFT code relaxed it, after a search with a learned potential. That search was for the whole adsorbate and met this product on the way, so other products may lie lower, and the barrier to it wasn't calculated. In that functional it lies at -3.31 eV from the clean slab and the free adsorbate.", "series": ["Core levels of the products of the adsorption of oxidants on TiN(111), with a full layer of O in the places of the next N, and H on one O in three, changing the oxidant", "Core levels of the products of the adsorption of N2O on the metals, nitrides and oxides that meet in selective deposition, changing the surface", "Core levels of the products of the adsorption of N2O on TiN(111), changing how the surface is ended"], "slab": "The slab was cut from the bulk crystal, with 7 atomic layers, of which 4 are Ti. The lowest 3 are held at the bulk's places. A held layer of O covers its back. Here its cell has 48 Ti, 38 N, 25 O and 4 H in all, on 0.93 nm², which makes 1.08 of the added species per nm². The full, ordered layer is an idealised ending.", "definition": "A binding energy is the energy that takes one electron out of that atom's core shell, with the other electrons relaxed and the nuclei held, as in the main line of an X-ray photoelectron spectrum (XPS). It counts from the Fermi level. For a shift from a gas, the clean face's work function is added. A shift is this line less the other, so that a positive one is a higher binding energy. Its initial-state part is the change in the depth of the shell's Kohn–Sham level without a hole, and its final-state part is the rest, which is negative where the hole is better screened. Satellites, multiplets and vibrations are left out.", "method": "Plane-wave PAW DFT in VASP 6.6.1, in r²SCAN, RPBE and PBEsol, all on that one structure, with a cutoff of 450 eV, real-space projectors, Gaussian smearing of 0.15 eV, a shifted 3×3 mesh, and the Coulomb kernel cut off across the vacuum. The PAW files are Ti_sv, N_GW, O and H. Each energy is the difference of two self-consistent total energies, with and without the hole (ΔSCF). The hole is spherical and has no spin, and the rest of the core is frozen. The runs have no spin. The electron goes to the Fermi level. Our own classical correction, for a charge and its mirror image with the calculated dipole, takes out the repulsion of the hole's periodic images. Charges are Bader's, from critic2, and count the hole's own. They're only a rough guide to a shift, since a hole makes its atom's basin swell, and the border between two atoms of one element moves easily. So a species' gain of Bader electrons overstates what the hole draws from the slab, most of all where its atom is bonded to the surface. A bond here is a distance within about 0.4 Å of the sum of two covalent radii.", "scale": "The calculation gives only differences, so each functional is made to match one measured line of each element, which no shift depends on: O 1s at 539.9 eV in H2O gas (as given by Ozaki et al., 2016); N 1s at 405.52 eV in NH3 gas (as given by Jana and Herbert, 2023); Ti 2p3/2 at 453.8 eV from the Fermi level in titanium (as given by the X-Ray Data Booklet).", "known_errors": "Our lab check was on faces of metals, clean and with atoms or small molecules. r²SCAN missed 19 measured shifts of the substrate's own top atoms by 0.07 eV on average, or 20% of their mean size (RPBE by 0.06 eV and PBEsol by 0.06 eV), and by 0.1 at most, and had the right sign in 15 of the 15 of 0.2 eV or more. It missed 34 binding energies by 0.20 eV on average, or 0.05% (RPBE by 0.26 eV and PBEsol by 0.27 eV), and by 0.7 at most. In a change of those from one species or surface to another it missed by 0.29 eV, or 23% of the changes' mean size. That met our own marks. It had no case like this one, with such a species on this sort of substrate, so these values' errors may be larger. The scale of Ti is set in a metallic crystal, and carries over to other materials less well. On such scales r²SCAN's binding energies of gases were off from measurements by -0.1 to +0.1 eV for Sn, -1.2 to -0.3 eV for Ti, -1.1 to -0.3 eV for Cr, +0.3 to +0.4 eV for Fe and +0.2 to +0.9 eV for Co (at most 0.3%), and no other element was tested. A distance between such a line and another element's has that error too, and shifts between like compounds should be surer. On the molecules by which we chose the PAW files, r²SCAN's shifts differed on average from those of all-electron PySCF, whose whole core relaxes, by 0.03 eV for O (2%; 8 molecules; 0.05 eV in the final-state part alone), 0.04 eV for N (1%; 8 molecules; 0.02 eV in the final-state part alone) and 0.09 eV for Ti (3%; 3 molecules; 0.10 eV in the final-state part alone). In tests on Al, Cu or Ru, a line moved by 0.02 eV on average and 0.07 at most with the holes twice as far apart, at the same coverage (6 holes, in PBEsol); by 0.01 eV on average and 0.02 at most with a finer k-mesh (6 holes, in PBEsol); by 0.04 eV on average and 0.14 at most with a cutoff of 600 eV and exact projectors (6 holes, in r²SCAN). At the top of a tall species the holes' distance moved one by 0.11 eV. No thicker slab of a metal was tested. No shift of a surface species from a free molecule was checked against measurements, and such a one also has the error of the face's vacuum level. The lines are for this coverage, and include the field of the species in the other cells. In three PBEsol tests outside metals, a quarter of the coverage moved a line by 0.14 to 0.37 eV, or 14 to 27% of the species' change to the vacuum level. A line also depends on its structure: bonds 0.02 Å shorter moved one molecule's Hf 4f by 0.22 eV.", "substrate": {"about": "Its own lines are of a hole in a supercell of 128 atoms of the bulk crystal, at the slab's calculated lattice. The scales' crystals have lattices of their own, so even a pure metal's line can differ a little from the one that sets its scale.", "binding_energy_eV": {"Ti 2p3/2": {"r²SCAN": 454.73, "RPBE": 454.75, "PBEsol": 454.76}, "N 1s": {"r²SCAN": 397.22, "RPBE": 397.22, "PBEsol": 397.43}}, "clean_face's_work_function_eV": {"r²SCAN": 3.48, "RPBE": 3.35, "PBEsol": 3.56}, "work_function_with_the_species_in_r²SCAN_eV": 4.41}, "lines": [{"line": "O 1s", "atom": "O1", "which_is": "O, bonded to Ti of the surface", "atoms_like_it_with_itself": 1, "bond_lengths_ang": {"surface Ti": [1.63]}, "height_over_the_clean_face's_outermost_heavy_atom_ang": 2.3, "binding_energy_eV": {"r²SCAN": 529.19, "RPBE": 529.19, "PBEsol": 529.29}, "shifts": [{"from": "free N2O's O bonded to N", "eV": {"r²SCAN": -9.13, "RPBE": -9.11, "PBEsol": -8.97}, "initial-state_part_in_r²SCAN_eV": -4.78, "final-state_part_in_r²SCAN_eV": -4.35}], "in_r²SCAN": {"bader_charge_without_and_with_the_hole_e": [-0.93, -0.62], "species'_gain_of_bader_electrons_with_the_hole": 0.69, "correction_for_the_hole's_images_already_included_eV": -0.06}}, {"line": "N 1s", "atom": "N2", "which_is": "N in N2 (which has no bond to the surface), bonded to N", "atoms_like_it_with_itself": 2, "bond_lengths_ang": {"N": [1.09]}, "hydrogen_bonds": ["accepted from O, 2.05 Å from the H"], "height_over_the_clean_face's_outermost_heavy_atom_ang": 2.7, "doubt": "The hole draws much of an electron from the slab, although its species has no bond to the surface. That state may be weak in a spectrum, whose main line would then lie higher.", "binding_energy_eV": {"r²SCAN": 400.76, "RPBE": 400.47, "PBEsol": 400.64}, "shifts": [{"from": "the substrate's own line", "eV": {"r²SCAN": 3.54, "RPBE": 3.25, "PBEsol": 3.2}, "initial-state_part_in_r²SCAN_eV": 2.35, "final-state_part_in_r²SCAN_eV": 1.19}, {"from": "free N2O's N bonded to N", "eV": {"r²SCAN": -4.27, "RPBE": -4.45, "PBEsol": -4.28}, "initial-state_part_in_r²SCAN_eV": -0.25, "final-state_part_in_r²SCAN_eV": -4.02}], "in_r²SCAN": {"bader_charge_without_and_with_the_hole_e": [null, -0.73], "species'_gain_of_bader_electrons_with_the_hole": 0.95, "correction_for_the_hole's_images_already_included_eV": 0.0}}, {"line": "Ti 2p3/2", "atom": "Ti3", "which_is": "surface Ti bonded to 3 O, and to O of the species", "atoms_like_it_with_itself": 1, "bond_lengths_ang": {"O": [1.93, 1.93, 1.93], "species O": [1.63]}, "height_over_the_clean_face's_outermost_heavy_atom_ang": 0.7, "binding_energy_eV": {"r²SCAN": 455.56, "RPBE": 455.44, "PBEsol": 455.37}, "shifts": [{"from": "the substrate's own line", "eV": {"r²SCAN": 0.83, "RPBE": 0.68, "PBEsol": 0.61}, "initial-state_part_in_r²SCAN_eV": -0.37, "final-state_part_in_r²SCAN_eV": 1.2}], "in_r²SCAN": {"bader_charge_without_and_with_the_hole_e": [2.13, 1.86], "correction_for_the_hole's_images_already_included_eV": -0.01}}, {"line": "O 1s", "atom": "O4", "which_is": "surface O bonded to 3 Ti", "atoms_like_it_with_itself": 1, "bond_lengths_ang": {"Ti": [1.93, 1.96, 1.98]}, "height_over_the_clean_face's_outermost_heavy_atom_ang": 0.0, "binding_energy_eV": {"r²SCAN": 530.37, "RPBE": 530.22, "PBEsol": 530.43}, "in_r²SCAN": {"bader_charge_without_and_with_the_hole_e": [-1.24, -0.79], "correction_for_the_hole's_images_already_included_eV": -0.01}}, {"line": "O 1s", "atom": "O5", "which_is": "surface O bonded to H and 3 Ti", "atoms_like_it_with_itself": 1, "bond_lengths_ang": {"H": [0.97], "Ti": [2.1, 2.1, 2.15]}, "hydrogen_bonds": ["donated to N, 2.05 Å from the H"], "height_over_the_clean_face's_outermost_heavy_atom_ang": 0.0, "binding_energy_eV": {"r²SCAN": 532.49, "RPBE": 532.3, "PBEsol": 532.42}, "in_r²SCAN": {"bader_charge_without_and_with_the_hole_e": [-1.38, -0.88], "correction_for_the_hole's_images_already_included_eV": -0.01}}], "agreement_of_the_functionals": {"shifts_whose_sign_they_agree_on": 4, "shifts_whose_sign_they_disagree_on": 0, "their_mean_span": "0.22 eV, or 5% of the shifts' mean size"}, "clean_face's_top_atoms'_binding_energies_in_r²SCAN_eV": ["O bonded to H and 3 Ti, 0.0 Å deep: 532.67", "Ti bonded to 3 O and 3 N, 1.1 Å deep: 455.04", "N bonded to 6 Ti, 2.3 Å deep: 397.35", "O bonded to 3 Ti, 0.1 Å deep: 530.14", "Ti bonded to 6 N, 3.6 Å deep: 454.60"], "structure": {"about": "In Å, with z along the outward normal. The atoms with lines are numbered, and the rest of the species and the slab's nearest atoms follow.", "cell_ang": [[10.347, 0.0, 0.0], [-5.174, 8.961, 0.0], [0.0, 0.0, 23.0]], "atoms": ["O1 0.00 0.00 0.00", "N2 -0.95 3.34 0.44", "Ti3 -0.03 0.03 -1.63", "O4 -0.93 1.60 -2.30", "O5 -0.89 4.48 -2.32", "N -1.07 2.67 1.29", "H -0.88 4.32 -1.36", "O 1.78 0.01 -2.31", "O -0.92 -1.55 -2.31", "Ti -2.56 1.48 -3.38", "Ti 0.02 2.89 -3.45", "Ti -2.64 4.43 -3.48", "Ti -0.07 6.04 -3.46", "N -1.75 2.98 -4.61", "N 0.84 4.48 -4.60", "N -1.76 5.98 -4.60", "O -3.48 2.98 -2.42", "N 0.85 1.52 -4.66", "O 1.69 2.98 -2.41", "N -1.80 0.02 -4.65", "O -3.45 0.01 -2.41", "O -0.89 7.46 -2.43", "O 1.69 -2.98 -2.29", "O 1.70 5.98 -2.32", "H 1.66 -3.00 -1.32", "H 1.75 6.05 -1.36", "Ti -2.51 -1.39 -3.45", "Ti 2.45 1.47 -3.45", "Ti 2.55 -1.39 -3.44", "Ti -0.09 -2.91 -3.45"]}, "run_times": ["the ground state of a slab in VASP, in PBEsol and then RPBE and then r²SCAN (115 atoms): 2,562 s on 16 vCPUs (AMD EPYC).", "a core hole of a slab in VASP, in PBEsol and then RPBE and then r²SCAN, 5 runs (115 atoms): 2,937 to 6,392 s each on 16 vCPUs (AMD EPYC, Intel Xeon)."]}